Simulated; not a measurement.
{"formula": "CsTa3O6(SeO3)2", "space_group": "P-3m1", "property": "point defect", "of": {"defect": "F on O's site", "site": ["O", "6i", 0.1658, 0.8342, 0.3918]}, "method": {"name": "r²SCAN supercell at one k-point, searched from several starting structures in PBEsol, corrected for its size, and set against HSE06's band edges", "program": "VASP 6.6.1, with our DFT code for the band edges and the permittivity, and pydefect 0.10.1 for the correction"}, "notes": ["Charges from +1 to −1 were calculated, in a supercell of 54 atoms whose images lie 9.6 Å apart. There, at one mean-value k-point, away from Γ, VASP relaxed eleven defect structures with PBEsol, and then, with r²SCAN, the best at each charge that the defect held. A relaxation stops, often at its first step in the second functional, once it is predicted to gain under 4 meV more in the first or 8 meV in the second, and that gain is counted. One that runs out of steps may have up to 50 meV left. The size correction (after Kumagai and Oba) uses a static permittivity of 8 to 61 by axis. Of two sites it is on the one that is lowest at a charge of +1, by 0.78 eV in PBEsol. Its other charges were started only there, and on another site its levels may differ.", "Only the nearest neighbours are listed, so longer bonds may be left out. In such a compound of Ta, HSE06's gap may be too wide as well as too narrow, and the levels' depths err with it. The edges' error also passes into the formation energies of charged states, and of those with a shallow or localised carrier.", "The remaining notes are on the crystal's structure and ground state.", "In a wide-gap oxide of Ti, V, Nb, Ta, Mo or W, the gap in r²SCAN is typically 0 to 15% below the measured edge of absorption, by our tests."], "caution": "Some of these results are doubtful; see the notes after them.", "values": {"host_band_gap_eV": 4.14, "stable_charges": [1, 0], "transition_levels": [{"charges": "+1/0", "above_valence_band_eV": 4.13, "below_conduction_band_eV": 0.01, "kind": "shallow donor"}], "formation_energy_with_fermi_level_at_valence_band_top_eV": {"+1": -2.35, "0": 1.78}, "formation_energy_with_fermi_level_in_mid_gap_eV": -0.28, "growth_for_these_energies": {"favours_the_defect": "most", "chemical_potentials_from_elements_at_0_K_eV": {"F": -2.82, "O": -1.17}, "in_equilibrium_with": ["elemental Se", "solid Ta₂O₃(SeO₃)₂ (structure by analogy)", "solid TaO₂F from our own calculations", "solid Cs₂Ta₂O₃F₆ (structure by analogy)"]}}, "structure": {"cell": {"a": 5.549, "c": 10.662}, "sites": [["Cs", "1a", 0, 0, 0], ["Ta", "1b", 0, 0, 0.5], ["Ta", "2d", "1/3", "2/3", 0.3016], ["Se", "2d", "1/3", "2/3", 0.7501], ["O", "6i", 0.1658, 0.8342, 0.3918], ["O", "6i", 0.4925, 0.5075, 0.8233]], "relaxed_in": "r²SCAN", "starting_structure": "a measured one from the Crystallography Open Database"}, "ground_state": {"method": "r²SCAN", "program": "our DFT code", "energy_above_hull_meV_per_atom": 0, "magnetic_order": "none"}, "notes_on_the_results": {"notes": ["Aligned by the mean electrostatic potential, HSE06's valence-band top lies 0.71 eV below r²SCAN's, and its conduction-band bottom 0.29 eV above r²SCAN's, whose gap is 3.14 eV with the supercell's settings. These values leave out spin–orbit coupling, which narrows the ground state's gap by 0.08 eV. Unless it is said below, a deep level stays put while those edges move, so its depth changes by that edge's shift.", "The level (+1/0) is shallow: no deeper state of its electron was found by a search that began in PBEsol, and a hydrogen-like model with a calculated band mass of 0.94 free-electron masses binds it by roughly 0.013 eV.", "At a charge of +1, it has 2 Ta at 2.06 to 2.13 Å, where O had 2 Ta at 1.88 to 1.97 Å.", "At a charge of −1 the extra electrons spread widely from each of the search's usual starting structures that settled in PBEsol, whose conduction band lies too low. A DX centre isn't ruled out.", "F₂ and O₂ are taken as no richer than at 1000 K and 1 bar, and all else is at 0 K. With the Fermi level less than 2.35 eV above the valence-band top its energy is below zero, so it would form until it had pushed the Fermi level back."], "on_the_method": {"known_error": "Twenty donors' levels were 0.15 eV from measured ones on average, but the seven deeper than 0.1 eV were 0.4 off and the worst 1.4; formation energies were 0.5 eV off for Schottky and Frenkel pairs, nearly all in halides, and a like calculation of neutral oxygen vacancies was 0.8 eV off."}}, "run_times": {"this_property": ["Our DFT code, r²SCAN single point (18 atoms, 48 k-points): 10 s on 4 vCPUs (Intel Xeon).", "Our DFT code, HSE06 single point with band energies (18 atoms, 36 k-points, bands at 1 k-point): 47 s on 16 vCPUs (AMD EPYC).", "Our DFT code, r²SCAN single point with band energies (18 atoms, 81 k-points, bands at 4 k-points): 12 s on 4 vCPUs (Intel Xeon).", "Our DFT code, r²SCAN DFPT Γ-point phonons, permittivity and Born charges with their ground state (18 atoms, 48 k-points, further k-points of its own for the field's response): 40 s on 16 vCPUs (AMD EPYC).", "pydefect, finite-size charge corrections, 12 runs: 2 to 3 s each on 4 vCPUs (AMD EPYC), summing to 27 s.", "Its runs, timed or not, include those on the perfect crystal, and any on an element, but not those behind its hull of competing phases."]}}